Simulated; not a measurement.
{"material": "ZrN on 3C-SiC(001)", "family": "contacts to silicon carbide", "design": {"semiconductor": "3C-SiC", "face": "(001)", "contact": "ZrN"}, "name": "ZrN on 3C-SiC(001)", "semiconductor": "3C-SiC", "semiconductor_face": "(001)", "contact": "ZrN", "contact_structure": "rock salt", "contact_space_group": "Fm-3m", "spin": "none, so any magnetic order is left out", "terminating_element": null, "segregated_element": null, "method": "Periodic cells of alternating semiconductor and contact, each with two interfaces and its own orientation of the contact, which takes the strain. The learned potential PET-MAD chose each cell's endings and arrangement. Our DFT code then relaxed all but the semiconductor's middle in r²SCAN (PAW, 480 eV). A barrier joins r²SCAN's Fermi level to the bulk's HSE06 band edges through the electrostatic potential in that middle, with spin–orbit coupling in the valence edge. It and the interface energy are means of the cell's two interfaces. The interface energy is against the bulk semiconductor and the strained contact, whose strain energy is the learned potential's, at the chemical potentials given, which are in the middle of any range that is left free, and against the pure element for any added atoms. That with no reservoir has each cell at the potentials that favour it least, of those that the two crystals allow. A relaxation has settled once its forces are under 0.12 eV/Å and the next step promises under 0.03 eV, or once they are under 0.35 eV/Å and two steps have gained under 0.03 eV.", "check_against_measurements": {"summary": "This method failed its comparison with measurements on such contacts. Against 8 published barriers of cleanly laid or reacted contacts on bare 6H-SiC, it was 0.39 eV off (root mean square), and 0.18 eV too high on average. Seven more, on oxygen-covered 3C-SiC, were 0.71 eV too low. Over all 15, the difference between two contacts was 0.51 eV off, which is worse than the 0.41 eV of predicting none, and had the right sign in only 12 of 23 pairs that differ by 0.2 eV or more. Most compounds, and interface energies, are unchecked. The calculated gaps are 0.11 to 0.14 eV under the measured ones in Hara's thesis (Kyoto University). So these values are this method's, and aren't known to be a real contact's.", "properties": {}}, "notes": ["with one cell, the barrier is that of the arrangement found, and another search could give a different one", "every interface is clean and at 0 K; the search lets the outer 3 to 4 Å of each crystal mix, which for a reactive metal can take up most or all of the contact, as that may be only 11 Å thick", "the search is short and can miss the lowest arrangement, and the barriers have no image lowering or band bending", "the k-mesh is shifted to leave out the zone's centre, so states at a band's very edge aren't sampled; a negative barrier means that the Fermi level lies in the band, and its size is rough", "VASP supplied the band edges' small steps from the k-mesh to the true extrema, and the spin–orbit shift"], "electron_barrier_eV": 0.59, "hole_barrier_eV": 1.63, "hse06_band_gap_eV": 2.22, "interface_energy_J_per_m2": 0.86, "interface_energy_with_no_reservoir_J_per_m2": 2.81, "values_are": "means over the cells", "cells_without_a_result": 0, "barrier_standard_error_eV": 0.27, "barrier_standard_error_is": "from the 0.27 eV by which such a contact's cells usually scatter", "chemical_potentials_against_the_elements_eV": {"Si": -0.36, "C": -0.36, "Zr": -1.94, "N": -1.94}, "cells": [{"contact_face": "(100)", "contact_strains_percent": [-5.1, -5.1], "area_angstrom2": 37.9, "formula": "C36N28Si40Zr24", "electron_barrier_eV": 0.59, "hole_barrier_eV": 1.63, "interface_energy_J_per_m2": 0.86, "rough_electron_barriers_at_the_semiconductors_upper_and_lower_faces_from_the_field_in_its_middle_eV": [0.64, 0.54], "k_mesh": [4, 4, 1], "largest_force_eV_per_angstrom": 0.18, "relaxation_settled": true, "thickest_mixed_layer_angstrom": 0.0, "contact_atoms": 52, "contact_atoms_over_3.6_angstrom_from_the_semiconductors": 32, "structure_from_the_learned_potential": {"lattice_angstrom": [[6.157, 0.0, 0.0], [0.0, 6.157, 0.0], [1.032, -1.794, 37.578]], "species": ["N", "N", "N", "N", "Zr", "Zr", "Zr", "Zr", "N", "N", "N", "N", "Zr", "Zr", "Zr", "Zr", "N", "N", "Si", "Si", "Si", "Si", "C", "C", "C", "C", "Si", "Si", "Si", "Si", "C", "C", "C", "C", "Si", "Si", "Si", "Si", "C", "C", "C", "C", "Si", "Si", "Si", "Si", "C", "C", "C", "C", "Si", "Si", "Si", "Si", "C", "C", "C", "C", "Si", "Si", "Si", "Si", "C", "C", "C", "C", "Si", "Si", "Si", "Si", "C", "C", "C", "C", "Si", "Si", "Si", "Si", "C", "C", "C", "C", "Si", "Si", "Si", "Si", "C", "C", "C", "C", "Si", "Si", "Si", "Si", "N", "N", "Zr", "Zr", "Zr", "Zr", "N", "N", "N", "N", "Zr", "Zr", "Zr", "Zr", "N", "N", "N", "N", "N", "N", "N", "N", "Zr", "Zr", "Zr", "Zr", "N", "N", "N", "N", "Zr", "Zr", "Zr", "Zr"], "cartesian_positions_angstrom": [[0.001, 1.789, -15.904], [3.078, 1.789, -15.89], [0.001, 4.87, -15.747], [3.08, 4.87, -15.744], [4.617, 3.307, -15.776], [1.538, 3.308, -15.778], [4.618, 0.272, -15.774], [1.539, 0.271, -15.777], [4.619, 3.271, -13.553], [1.537, 3.271, -13.558], [1.536, 0.303, -13.497], [4.618, 0.302, -13.492], [6.157, 4.866, -13.335], [3.078, 4.866, -13.334], [3.078, 1.81, -12.821], [-0.0, 1.816, -12.794], [3.077, 4.563, -11.236], [6.156, 4.556, -11.236], [1.608, 1.571, -10.369], [4.55, 1.572, -10.37], [1.539, 4.596, -10.334], [4.616, 4.596, -10.334], [1.54, 6.157, -9.29], [4.614, 6.158, -9.29], [1.541, 3.086, -9.234], [4.612, 3.086, -9.234], [-0.001, 0.014, -8.191], [3.078, 0.008, -8.183], [-0.002, 3.073, -8.16], [3.077, 3.079, -8.151], [0.0, 4.628, -7.09], [-0.001, 1.536, -7.079], [3.078, 1.536, -7.078], [3.078, 4.629, -7.08], [1.538, 4.624, -5.991], [4.619, 4.624, -5.993], [1.539, 1.537, -5.988], [4.617, 1.537, -5.987], [1.538, 0.002, -4.898], [1.538, 3.08, -4.903], [4.618, 0.001, -4.898], [4.618, 3.081, -4.903], [3.079, 3.079, -3.81], [3.079, 0.0, -3.81], [6.157, 3.079, -3.81], [6.157, 0.0, -3.81], [3.079, 4.618, -2.721], [3.079, 1.539, -2.721], [6.157, 4.618, -2.721], [6.157, 1.539, -2.721], [4.618, 1.539, -1.633], [4.618, 4.618, -1.633], [1.539, 1.539, -1.633], [1.539, 4.618, -1.633], [4.618, 3.079, -0.544], [4.618, 0.0, -0.544], [1.539, 3.079, -0.544], [1.539, 0.0, -0.544], [0.0, 0.0, 0.544], [0.0, 3.079, 0.544], [3.079, 0.0, 0.544], [3.079, 3.079, 0.544], [0.0, 1.539, 1.633], [0.0, 4.618, 1.633], [3.079, 1.539, 1.633], [3.079, 4.618, 1.633], [1.539, 4.618, 2.721], [1.539, 1.539, 2.721], [4.618, 4.618, 2.721], [4.618, 1.539, 2.721], [1.539, 0.0, 3.81], [1.539, 3.079, 3.81], [4.618, 0.0, 3.81], [4.618, 3.079, 3.81], [3.072, 3.079, 4.901], [3.072, -0.004, 4.9], [6.164, 3.077, 4.899], [6.164, -0.003, 4.898], [3.064, 1.537, 5.986], [0.012, 1.536, 5.989], [0.014, 4.615, 5.992], [3.067, 4.616, 5.999], [4.617, 1.536, 7.046], [4.627, 4.614, 7.058], [1.539, 1.536, 7.105], [1.533, 4.614, 7.116], [4.613, 0.001, 8.118], [4.613, 3.07, 8.119], [1.552, 3.072, 8.226], [1.553, -0.001, 8.226], [6.104, 0.084, 9.269], [6.105, 2.989, 9.27], [3.135, 3.074, 9.256], [3.134, 6.153, 9.257], [3.216, 4.614, 10.172], [3.213, 1.536, 10.175], [5.592, 4.614, 11.638], [5.595, 1.535, 11.676], [2.57, 1.535, 12.235], [2.572, 4.613, 12.236], [0.986, 6.15, 12.348], [0.986, 3.075, 12.353], [4.164, 6.149, 12.473], [4.164, 3.075, 12.476], [1.005, 3.073, 14.662], [1.004, 6.15, 14.66], [4.13, 3.074, 14.669], [4.13, 6.151, 14.667], [2.566, 1.533, 14.631], [2.566, 4.612, 14.633], [5.65, 1.534, 14.8], [5.65, 4.611, 14.813], [1.034, 6.152, 16.986], [1.034, 3.072, 17.011], [4.111, 6.152, 17.006], [4.112, 3.072, 17.032], [2.57, 4.611, 17.089], [2.57, 1.534, 17.083], [5.651, 4.611, 17.126], [5.651, 1.535, 17.123], [5.65, 4.611, 19.482], [5.65, 1.533, 19.47], [2.573, 4.611, 19.452], [2.573, 1.533, 19.44], [1.032, 3.073, 19.382], [1.032, 6.15, 19.347], [4.109, 3.073, 19.39], [4.109, 6.15, 19.354]]}, "structure_relaxed_in_r2scan": {"lattice_angstrom": [[6.157, 0.0, 0.0], [0.0, 6.157, 0.0], [1.005, -1.78, 37.582]], "species": ["N", "N", "N", "N", "Zr", "Zr", "Zr", "Zr", "N", "N", "N", "N", "Zr", "Zr", "Zr", "Zr", "N", "N", "Si", "Si", "Si", "Si", "C", "C", "C", "C", "Si", "Si", "Si", "Si", "C", "C", "C", "C", "Si", "Si", "Si", "Si", "C", "C", "C", "C", "Si", "Si", "Si", "Si", "C", "C", "C", "C", "Si", "Si", "Si", "Si", "C", "C", "C", "C", "Si", "Si", "Si", "Si", "C", "C", "C", "C", "Si", "Si", "Si", "Si", "C", "C", "C", "C", "Si", "Si", "Si", "Si", "C", "C", "C", "C", "Si", "Si", "Si", "Si", "C", "C", "C", "C", "Si", "Si", "Si", "Si", "N", "N", "Zr", "Zr", "Zr", "Zr", "N", "N", "N", "N", "Zr", "Zr", "Zr", "Zr", "N", "N", "N", "N", "N", "N", "N", "N", "Zr", "Zr", "Zr", "Zr", "N", "N", "N", "N", "Zr", "Zr", "Zr", "Zr"], "cartesian_positions_angstrom": [[0.0, 1.78, -15.882], [3.078, 1.78, -15.872], [0.001, 4.863, -15.77], [3.078, 4.863, -15.77], [4.618, 3.302, -15.788], [1.539, 3.302, -15.786], [4.618, 0.264, -15.787], [1.539, 0.264, -15.784], [4.619, 3.281, -13.588], [1.538, 3.281, -13.592], [1.538, 0.27, -13.544], [4.619, 0.27, -13.538], [6.156, 4.855, -13.257], [3.08, 4.855, -13.257], [3.079, 1.795, -12.884], [-0.0, 1.796, -12.877], [3.078, 4.571, -11.22], [6.157, 4.569, -11.222], [1.547, 1.559, -10.403], [4.61, 1.56, -10.403], [1.539, 4.601, -10.308], [4.618, 4.601, -10.309], [1.541, 6.164, -9.285], [4.617, 6.163, -9.285], [1.542, 3.074, -9.249], [4.616, 3.074, -9.249], [0.0, 0.016, -8.188], [3.079, 0.012, -8.185], [0.001, 3.07, -8.168], [3.079, 3.073, -8.163], [-0.001, 4.626, -7.092], [0.001, 1.539, -7.074], [3.079, 1.537, -7.077], [3.079, 4.627, -7.087], [1.538, 4.622, -6.001], [4.619, 4.622, -6.0], [1.541, 1.539, -5.983], [4.617, 1.539, -5.984], [1.539, -0.005, -4.899], [1.539, 3.088, -4.902], [4.618, -0.004, -4.899], [4.618, 3.087, -4.901], [3.079, 3.079, -3.81], [3.079, 0.0, -3.81], [6.157, 3.079, -3.81], [6.157, 0.0, -3.81], [3.079, 4.618, -2.721], [3.079, 1.539, -2.721], [6.157, 4.618, -2.721], [6.157, 1.539, -2.721], [4.618, 1.539, -1.633], [4.618, 4.618, -1.633], [1.539, 1.539, -1.633], [1.539, 4.618, -1.633], [4.618, 3.079, -0.544], [4.618, 0.0, -0.544], [1.539, 3.079, -0.544], [1.539, 0.0, -0.544], [0.0, 0.0, 0.544], [0.0, 3.079, 0.544], [3.079, 0.0, 0.544], [3.079, 3.079, 0.544], [0.0, 1.539, 1.633], [0.0, 4.618, 1.633], [3.079, 1.539, 1.633], [3.079, 4.618, 1.633], [1.539, 4.618, 2.721], [1.539, 1.539, 2.721], [4.618, 4.618, 2.721], [4.618, 1.539, 2.721], [1.539, 0.0, 3.81], [1.539, 3.079, 3.81], [4.618, 0.0, 3.81], [4.618, 3.079, 3.81], [3.073, 3.081, 4.899], [3.073, -0.0, 4.899], [6.163, 3.079, 4.902], [6.163, 0.003, 4.902], [3.067, 1.54, 5.982], [0.012, 1.541, 6.0], [0.009, 4.62, 5.996], [3.068, 4.619, 5.988], [4.617, 1.541, 7.056], [4.62, 4.619, 7.062], [1.542, 1.542, 7.107], [1.537, 4.62, 7.11], [4.627, 0.004, 8.132], [4.627, 3.077, 8.132], [1.537, 3.079, 8.219], [1.537, 0.004, 8.218], [6.114, 0.01, 9.31], [6.114, 3.07, 9.31], [3.124, 3.08, 9.221], [3.124, 6.156, 9.221], [3.196, 4.617, 10.15], [3.196, 1.539, 10.147], [5.586, 4.619, 11.722], [5.59, 1.539, 11.733], [2.555, 1.539, 12.135], [2.554, 4.619, 12.138], [0.988, 6.157, 12.401], [0.988, 3.08, 12.407], [4.122, 6.157, 12.497], [4.123, 3.08, 12.501], [0.978, 3.079, 14.657], [0.978, 6.157, 14.661], [4.1, 3.079, 14.667], [4.1, 6.157, 14.668], [2.536, 1.54, 14.649], [2.536, 4.618, 14.644], [5.623, 1.54, 14.763], [5.623, 4.618, 14.775], [1.009, 6.158, 16.875], [1.008, 3.078, 16.886], [4.08, 6.158, 16.896], [4.081, 3.079, 16.906], [2.544, 4.618, 17.156], [2.544, 1.54, 17.152], [5.624, 4.619, 17.159], [5.624, 1.539, 17.157], [5.622, 4.615, 19.585], [5.622, 1.543, 19.574], [2.545, 4.616, 19.573], [2.544, 1.542, 19.564], [1.005, 3.079, 19.309], [1.004, 6.157, 19.304], [4.084, 3.078, 19.314], [4.084, 6.157, 19.308]]}}], "notes_on_the_results": {"notes": ["the search could add or remove atoms at the chemical potentials given, as if from a reservoir, and the interface energy includes what that gained; had the two crystals been their only source, with pure elements left over, the same cells would give 2.81 J/m², or less if those elements reacted in turn"]}, "run_times": ["structure search with the learned potential PET-MAD, 4 runs (128 to 181 atoms): 595 to 958 s each on 16 vCPUs (AMD EPYC, Intel Xeon).", "r²SCAN relaxation in our DFT code (128 atoms): 200 s on 16 vCPUs (Intel Xeon).", "r²SCAN single point in our DFT code (128 atoms): 244 s on 16 vCPUs (Intel Xeon)."]}